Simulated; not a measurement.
{"formula": "KSrFeAmO6", "space_group": "F-43m", "property": "refractive index and optical absorption", "method": {"name": "r²SCAN+U by independent particles, moved to HSE06's gap, without excitons, local fields, phonons or spin–orbit coupling", "program": "dft", "known_error": "We have no test on magnets, and in our tests on 54 other crystals with direct gaps over 1.2 eV, it missed the refractive index measured below the gap by 3% on average."}, "notes": ["Spin–orbit coupling, which is left out, splits a partly filled f shell, and may change the gap and this spectrum markedly.", "HSE06 can hold up moments and open a false gap in a compound that is really a metal, as many with one d electron or a mixed valence are.", "The onsets share the error of HSE06's gap. We have no test on such magnets, and in our tests on four magnetic dioxides of actinides HSE06 missed the measured gap by 0.3 eV on average.", "The remaining notes are on the crystal's structure and ground state.", "Nearly all the compounds of Am from which the hull is built are copies of like elements' compounds, so a missing competing phase is likelier than usual.", "A partly filled 5f shell has several states in r²SCAN, and a calculation can end in one that is up to 0.1 eV per atom above the lowest, with another gap and another ranking of the magnetic orders. In our tests against measurement, r²SCAN bound trivalent americium too weakly, by about 0.8 eV for each Am atom, and tetravalent by 0.4. So it can make americium divalent where it really isn't.", "The ground state's moments on americium are the spins alone, without the orbital moments that spin–orbit coupling brings. In trivalent americium, the usual kind, the orbital moment cancels the spin, so americium may really have no moment.", "r²SCAN puts the filled 5f levels of americium too high and the empty ones too low, so the real gap may be much wider than r²SCAN's, as it was by 1.5 to 2 eV in our tests of three dioxides.", "r²SCAN+U can choose the wrong magnetic order, or give one to a crystal that really has none."], "caution": "Some of these results are doubtful; see the notes after them.", "structure": {"cell": {"a": 8.112}, "sites": [["K", "4a", 0, 0, 0], ["Sr", "4b", 0.5, 0.5, 0.5], ["Fe", "4c", 0.25, 0.25, 0.25], ["Am", "4d", 0.75, 0.75, 0.75], ["O", "24g", 0.0051, 0.25, 0.25]], "relaxed_in": "r²SCAN+U (U = 2.5 eV on Fe)", "starting_structure": "a guess, made by putting other elements into another crystal's structure, with its cell estimated from like compounds, by learned potentials and a fit to DFT's volumes"}, "values": {"refractive_index_at_long_wavelengths": 2.57, "electronic_permittivity": 6.58, "refractive_index_at_589_nm": 2.39, "abbe_number": null, "onset_of_direct_absorption_at_1_per_μm_eV": 1.84, "onset_above_band_gap_eV": 0.22, "onset_of_direct_absorption_at_10_per_μm_eV": 1.85, "direct_absorption_at_589_nm_per_μm": 1.8, "efficiency_of_an_ideal_solar_cell_0.5_μm_thick_by_direct_absorption_percent": 21.4}, "ground_state": {"method": "r²SCAN+U", "program": "dft", "energy_above_hull_meV_per_atom": 45, "magnetic_order": "ferromagnetic"}, "notes_on_the_results": {"notes": ["Every transition is moved up by 1.27 eV, which makes the least direct gap 1.84 eV, as in HSE06. The band gap in HSE06 is 1.62 eV, and without phonons nothing is absorbed between the two.", "The transition across r²SCAN+U's least direct gap, at W, is weak: its Kane energy 2|p|²/m is 0.04 eV, as a mean over polarisations. The first transition at that point whose mean Kane energy is 1 eV or more lies 1.32 eV higher. But absorption is strong just above that gap, so the transition across the least direct gap doesn't describe the edge.", "Up to 9 eV, the mean ε₂, smoothed by 0.1 eV, has peaks of 7.0 at 3.7 eV, 7.8 at 4.4 eV and 2.5 at 8.2 eV.", "Light of 589 nm lies above the direct gap, so the index there is the real part of a complex one, which we haven't tested and which can change fast with the wavelength. The mean index doesn't rise from 656 nm to 486, where it is 3.65 and 2.84, so it has no Abbe number.", "Sunlight (AM1.5G) offers 24.8 mA/cm² above the band gap of 1.62 eV, of which a film 500 nm thick on a mirror, with no reflection at its front, absorbs 17.7 by direct transitions. With only the radiative loss of a perfect absorber with that gap, a film's efficiency would be 21.4%. That is as uncertain as the absorption near the edge.", "The shift exceeds the gap that it corrects, so the strength of the absorption near the edge is uncertain. Where that absorption is strong, the index is uncertain too, even at long wavelengths. In a magnet one shift for all transitions is crude, and those within an ion's own shell, which colour many such crystals, are missing. Its magnetic order, with its orbitals, has less symmetry than the given structure, and so adds to any difference between polarisations. Domains, or warmth, would average that part out. With Am, spin–orbit coupling could lower the edge by anything from almost nothing to about 1.2 eV, and no value from this spectrum is corrected for that. If p, d or f levels of Am form a band edge, spin–orbit coupling mixes them, which can brighten a weak or forbidden transition, though not one that parity forbids. r²SCAN+U misplaces the f levels of Am, so the transitions from or to them are unreliable.", "The order of its spins splits polarisations that the given structure makes alike, so the spread of the onsets is unsure, and the birefringence may owe something to that order.", "The remaining notes are on the crystal's structure and ground state.", "A distortion to a lower symmetry strains the crystal by up to 0.4% and shifts atoms by up to 0.06 Å, which is averaged out in the structure that is given."]}, "run_times": {"this_property": ["HSE06 single point with band energies, 2 runs (10 atoms, 75 k-points, bands at 6 k-points, spin-polarised): 2.2 to 2.3 min each on 16 vCPUs (Intel Xeon).", "PBEsol+U single point, 2 runs (10 atoms, 16 k-points, spin-polarised): 10 s each on 4 vCPUs (Intel Xeon).", "PBEsol+U search for the lowest filling of the orbitals (10 atoms, 16 k-points, spin-polarised, light settings): 3.3 min on 4 vCPUs (Intel Xeon).", "r²SCAN+U single point with independent-particle optics, 2 runs (10 atoms, 7×7×7 k-mesh, spin-polarised): 2.0 min (1 k-point for the optics, 36 empty bands) and 13 min (52 empty bands, k·p interpolation between the k-points) on 4 vCPUs (Intel Xeon).", "Together these used 2.5 vCPU-hours."]}}